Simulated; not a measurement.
{"formula": "Bi2MgO6", "space_group": "P4_2/mnm", "property": "point defect", "of": {"defect": "Mg vacancy"}, "method": {"name": "HSE06 supercell at one k-point, with the atoms held where r²SCAN left them after a search in PBEsol, and corrected for its size", "program": "VASP 6.6.1, with our DFT code for the band gap and the permittivities, and pydefect 0.10.1 for the correction", "known_error": "This sort of defect wasn't checked systematically, but donors' levels deeper than 0.1 eV were 0.3 eV from measured ones on average, and anion vacancies' 0.5 eV."}, "notes": ["Charges from +2 to −2 were calculated, in a supercell of 72 atoms whose images lie 9.7 Å apart. There, at one mean-value k-point, away from Γ, VASP relaxed 38 defect structures with PBEsol, and then, with r²SCAN, the best at each charge that the defect held. A relaxation stops, often at its first step in the second functional, once it is predicted to gain under 4 meV more in the first or 8 meV in the second, and that gain is counted. One that runs out of steps may have up to 50 meV left. The size correction (after Kumagai and Oba) uses a static permittivity of 12.0 to 16.0 by axis, from our DFT code's perturbation theory with r²SCAN. That functional gives this crystal a direct gap of only 0.10 eV, so the permittivity is a rough one, from a coarse k-mesh that avoids the points of high symmetry.", "At a charge of 0 or above, the vacancy's holes can bond the anions around it in many ways. So further starting structures brought those anions together, or moved one towards the empty site. The most promising new structures, if any, were also relaxed in r²SCAN, and count where it finds them clearly lower. A still lower one isn't ruled out.", "Each charge's spin was chosen at a k-point that splits degenerate levels, and in PBEsol unless another came close there, so a higher one may be the true one. Only the nearest neighbours are listed, so longer bonds may be left out.", "The remaining notes are on the crystal's structure and ground state.", "The ground state's two gaps alone don't show whether spin–orbit coupling has inverted the bands."], "caution": "Some of these results are doubtful; see the notes after them.", "structure": {"cell": {"a": 4.843, "c": 9.762}, "sites": [["Bi", "4e", 0, 0, 0.333], ["Mg", "2a", 0, 0, 0], ["O", "4f", 0.3035, 0.3035, 0], ["O", "8j", 0.3075, 0.3075, 0.3344]], "relaxed_in": "r²SCAN", "starting_structure": "a calculated one from the Materials Project"}, "values": {"host_band_gap_eV": 1.04, "stable_charges": [2, 1, 0], "further_charges_may_be_stable": true, "transition_levels": [{"charges": "+2/+1", "above_valence_band_eV": 0.96, "below_conduction_band_eV": 0.07}, {"charges": "+1/0", "above_valence_band_eV": null, "below_conduction_band_eV": null}]}, "ground_state": {"method": "r²SCAN", "program": "our DFT code", "energy_above_hull_meV_per_atom": 14, "magnetic_order": "none"}, "notes_on_the_results": {"notes": ["VASP then ran HSE06 on three of the defect's structures and on the perfect cell, with the atoms held. Those are the states that were stable in r²SCAN or might become so, and the hybrid hasn't tested any other charge. The valence-band top is the perfect cell's highest level, moved by r²SCAN's step from its k-point to the true top, and the gap of 1.0 eV is HSE06's by our DFT code. These values leave out spin–orbit coupling, which widens the ground state's gap by 0.04 eV.", "A hybrid can put a charge's structures and spins in another order than r²SCAN does, and tends to favour bonds between anions. So any other one that r²SCAN had relaxed was to be repeated too, if by r²SCAN's differences of energy it would come within 0.2 eV of being stable in HSE06, within 0.5 eV at a charge that HSE06 hadn't yet run, or within 0.8 eV where it has more such bonds than r²SCAN's choice. That added four runs, at a charge of +2 and 0. For the charge of 0, a state with one more such bond lies 0.05 eV below the first one that HSE06 ran, and takes its place. r²SCAN had put it 0.22 eV above its own choice.", "As the Fermi level rises through the gap, the defect's charge goes from +2 to +1, then 0. (+2/+1) lies 0.96 eV above the valence-band top and 0.07 eV below the conduction-band bottom. (+1/0) isn't settled: at a charge of 0, a further electron may well be held like the one before it, but this method can't show by how much. It isn't known whether the defect can turn negative.", "Counting from the valence-band top, the study from r²SCAN's energies, in the same gap, has (+2/+1) at 0.93 eV; (+1/0) not settled.", "At a charge of +1, with one unpaired electron and 88% of the atoms' spin on two O, one O atom nearby moves 1.3 Å, and then has 1 O at 1.30 Å. At a charge of +2, with two unpaired electrons and 89% of the atoms' spin on two O, one O atom nearby moves 1.5 Å, and then has 1 O at 1.24 Å.", "At a charge of +2, HSE06 leaves a force of 2.1 eV/Å, net of any in the perfect cell, on an atom, so that state might gain up to some tenths of an eV by relaxing.", "These further numbers aren't settled. By HSE06's own states, at +2, +1 and 0, (+1/0) lies 0.52 eV inside the conduction band.", "The study in r²SCAN has these doubts, which the hybrid hasn't tested. With the Fermi level at the valence-band top, Bi on Mg's site and a distant vacancy of Bi together cost 2.7 eV less, so there this vacancy may turn into such a pair.", "In r²SCAN the crystal's bands meet or nearly do, so its step to the valence-band top is rough.", "The remaining notes are on the crystal's structure and ground state.", "In r²SCAN, a gap as narrow as this crystal's is often half the real one, or less."]}, "run_times": {"this_property": ["Our DFT code, HSE06 single point (18 atoms, 64 k-points): 32 s on 16 vCPUs (AMD EPYC).", "Our DFT code, r²SCAN single point with band energies (18 atoms, 72 k-points, bands at 4 k-points): 19 s on 4 vCPUs (Intel Xeon).", "Our DFT code, r²SCAN DFPT permittivity and Born charges with their ground state (18 atoms, 75 k-points): 2.5 min on 16 vCPUs (AMD EPYC).", "Our DFT code, r²SCAN DFPT Γ-point phonons with their ground state (18 atoms, 75 k-points): 15 min on 16 vCPUs (AMD EPYC).", "pydefect, finite-size charge corrections, 41 runs: 2 to 5 s each on 4 vCPUs, summing to 1.9 min.", "Its runs, timed or not, include those on the perfect crystal, and the semilocal search for the defect's structures."]}}